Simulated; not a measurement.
{"formula": "Al2SbAs", "space_group": "P-4m2", "property": "a dopant's or impurity's charge states, levels and formation energy", "of": {"defect": "Pb on Al's site"}, "series": ["Guests on Al's site in Al2SbAs (P-4m2)", "Pb on Al's site in different crystals"], "results": {"r²SCAN+rVV10": {"method": {"name": "r²SCAN+rVV10 supercell at one k-point, searched from several starting structures in PBEsol, corrected for its size, and set against HSE06's band edges, with the energies of the states that are stable or nearly so from a larger supercell of 96 atoms at four k-points", "program": "VASP 6.6.1 for the supercells and the alignment of the band edges, and our DFT code for the host's permittivities, gap in HSE06 and competing phases, with our own scripts for the search, the relaxations and the size correction", "known_error": "As it's run here, 16 levels of single donors were 0.12 eV from measured ones on average, or 39% of their mean depth. It gave no value for 4 more, which may be the harder ones. The tests of the method as it's run here weren't blind: the calculation, and our rules for which values count, were refined after results on those cases had been seen, though nothing was fitted to them. With earlier builds and no larger supercell, a blind test missed our pass mark on 20 donors, whose depths were 0.15 eV from measured ones on average (75% of the mean depth). Formation energies were checked only for 8 interstitial 3d metals in Si, and were 0.43 eV (16%) from measured ones on average, and mostly too low.", "formation_energies": "They are VASP's, all raised by 0.02 eV, which is our DFT code's difference from it on single points at a charge of +1, each with its own elements. That is because VASP's PAW files here are lighter."}, "values": {"host_band_gap_in_HSE06_eV": 1.33, "stable_charges": [1, 0], "transition_levels": [{"charges": "+1/0", "above_valence_band_eV": 1.01, "below_conduction_band_eV": 0.32}], "formation_energy_with_fermi_level_at_valence_band_top_eV": {"+1": 0.36, "0": 1.37, "-1": 2.72}, "formation_energy_with_fermi_level_in_mid_gap_eV": 1.02, "growth_for_these_energies": {"favours_the_defect": "most", "chemical_potentials_from_elements_at_0_K_eV": {"Pb": -0.07, "Al": -0.48}, "in_equilibrium_with": ["the phases into which the crystal would decompose, in its place", "elemental Sb", "solid Pb₃Sb₂ from Alexandria", "solid AlSb from the Materials Project"]}, "unpaired_electrons": {"+1": 0, "0": 1}, "capture_of_a_carrier": {"check_of_the_relaxation_energy": {"method": "r²SCAN+rVV10 in VASP, on its own structures, corrected for each cell's size", "in_the_first_supercell_at_one_k_point_eV": 0.22, "in_96_atoms_with_four_k_points_eV": 0.21}, "charge_before": 0, "captures": "hole", "zero_phonon_line_eV": 1.01, "relaxation_energy_eV": 0.22, "mean_phonon_energy_meV": 23, "huang_rhys_factor": 9.5, "classical_barrier_to_nonradiative_capture_eV": 0.72, "emission_peak_if_radiative_eV": 0.79, "emission_width_at_300_K_eV": 0.26}}, "bader_charges": {"method": "Bader's partition of r²SCAN+rVV10's density in our DFT code, on VASP's structures and spins, in units of e. They are usually much smaller than formal charges.", "by_the_cell's_charge": {"+1": {"guest": 0.43, "atom_that_it_replaces": 1.99, "nearest_neighbours": [{"element": "Sb", "count": 2, "mean_charge": -1.36, "in_the_perfect_crystal": -1.91}, {"element": "As", "count": 2, "mean_charge": -1.59, "in_the_perfect_crystal": -2.06}]}, "0": {"guest": 0.43, "atom_that_it_replaces": 1.99, "nearest_neighbours": [{"element": "Sb", "count": 2, "mean_charge": -1.52, "in_the_perfect_crystal": -1.91}, {"element": "As", "count": 2, "mean_charge": -1.72, "in_the_perfect_crystal": -2.06}]}}}, "second_code": {"method": "Our DFT code repeated the stable states in r²SCAN+rVV10 as single points on VASP's structures and spins, with its own PAW files and its own energies of the elements. It then searched each for a lower electronic state, with the spin free and the atoms held. The structures, the band edges, any change in a larger supercell and any hydrogen-like estimate are taken from the first calculation, so those aren't checked.", "levels_above_valence_band": {"(+1/0)": {"VASP_eV": 1.01, "dft_eV": 1.02, "difference_as_percent_of_the_gap": 1.1}}, "formation_energy_from_the_elements_in_mid_gap": {"VASP_eV": 1.41, "dft_eV": 1.43, "difference_as_percent": 1.3}, "search_by_charge": {"+1": "It found no state more than 0.05 eV lower.", "0": "It found no state more than 0.05 eV lower."}}, "g0w0": {"method": "Our DFT code ran G₀W₀ from r²SCAN, without spin–orbit coupling, on the host's own cell, with a k-mesh of 4×4×3, and on the defect's closed shells, with the supercell's 48 sites and one k-point. A closed shell's quasiparticle gives the level with the atoms held, and our own code corrects that for the cell's size, taking its charge as a point. VASP's energy of the relaxation that follows is added where an electron leaves, and subtracted where one arrives. A level that takes several electrons at once is the mean of its steps. These levels weren't converged in the cell's size or checked against measurements, and a d or f level can depend strongly on the functional from which G₀W₀ starts.", "host's_gap_eV": 1.6, "levels": {"(+1/0)": {"r²SCAN+rVV10's_level_as_percent_of_HSE06's_gap": 76, "G₀W₀'s_level_above_its_valence_band_eV": 1.12, "as_percent_of_its_gap": 70, "steps": [{"from_charge": 1, "to_charge": 0, "G₀W₀'s_level_with_the_atoms_held_eV": 1.27, "r²SCAN+rVV10's_relaxation_energy_eV": 0.2, "change_in_a_larger_supercell_eV": 0.05}]}}}}, "HSE06": {"method": {"name": "HSE06 supercell at one k-point, with the atoms relaxed from where r²SCAN+rVV10 left them after a search in PBEsol, and corrected for its size, with r²SCAN+rVV10's changes of energy in a larger supercell of 96 atoms at four k-points", "program": "Our DFT code, after the semilocal runs in VASP 6.6.1, with our own scripts for the search, the relaxations and the size correction", "known_error": "As it's run here, 19 levels of single donors were 0.10 eV from measured ones on average, or 32% of their mean depth. It gave no value for 1 more, which may be the harder ones. The tests of the method as it's run here weren't blind: the calculation, and our rules for which values count, were refined after results on those cases had been seen, though nothing was fitted to them. With an earlier build of VASP, no larger supercell and the atoms held, a blind test missed our pass mark on 20 donors, whose depths were 0.13 eV from measured ones on average (59% of the mean depth)."}, "values": {"host_band_gap_eV": 1.34, "stable_charges": [1, 0], "transition_levels": [{"charges": "+1/0", "above_valence_band_eV": 1.05, "below_conduction_band_eV": 0.29}], "capture_of_a_carrier": {"check_of_the_relaxation_energy": {"method": "r²SCAN+rVV10 in VASP, on its own structures, corrected for each cell's size", "in_the_first_supercell_at_one_k_point_eV": 0.22, "in_96_atoms_with_four_k_points_eV": 0.21}, "charge_before": 0, "captures": "hole", "zero_phonon_line_eV": 1.05, "relaxation_energy_eV": 0.25, "mean_phonon_energy_meV": 25, "huang_rhys_factor": 10.1, "classical_barrier_to_nonradiative_capture_eV": 0.64, "emission_peak_if_radiative_eV": 0.8, "emission_width_at_300_K_eV": 0.28}}}, "DD-RSH-CAM": {"method": {"name": "DD-RSH-CAM supercell at one k-point, with the atoms relaxed from where r²SCAN+rVV10 left them after a search in PBEsol, and corrected for its size, with r²SCAN+rVV10's changes of energy in a larger supercell of 96 atoms at four k-points", "program": "Our DFT code, after the semilocal runs in VASP 6.6.1, with our own scripts for the search, the relaxations and the size correction", "known_error": "As it's run here, 20 levels of single donors were 0.15 eV from measured ones on average, or 50% of their mean depth, and mostly too deep. The tests of the method as it's run here weren't blind: the calculation, and our rules for which values count, were refined after results on those cases had been seen, though nothing was fitted to them. With an earlier build of VASP, no larger supercell and the atoms held, a blind test missed our pass mark on 17 donors, whose depths were 0.19 eV from measured ones on average (79% of the mean depth)."}, "values": {"host_band_gap_eV": 1.42, "stable_charges": [1, 0, -1], "transition_levels": [{"charges": "+1/0", "above_valence_band_eV": 1.11, "below_conduction_band_eV": 0.32}, {"charges": "0/-1", "above_valence_band_eV": 1.39, "below_conduction_band_eV": 0.03}], "capture_of_a_carrier": {"check_of_the_relaxation_energy": {"method": "r²SCAN+rVV10 in VASP, on its own structures, corrected for each cell's size", "in_the_first_supercell_at_one_k_point_eV": 0.22, "in_96_atoms_with_four_k_points_eV": 0.21}, "charge_before": 0, "captures": "hole", "zero_phonon_line_eV": 1.11, "relaxation_energy_eV": 0.24, "mean_phonon_energy_meV": 23, "huang_rhys_factor": 10.4, "classical_barrier_to_nonradiative_capture_eV": 0.79, "emission_peak_if_radiative_eV": 0.87, "emission_width_at_300_K_eV": 0.27}}}}, "agreement": "The functionals r²SCAN+rVV10, HSE06 and DD-RSH-CAM agree that this defect can turn positive (a donor level), but not on whether it can also turn negative (an acceptor level): in r²SCAN+rVV10 and HSE06 it is stable at a charge of +1 and 0; in DD-RSH-CAM at +1, 0 and −1. A level counts here however deep it is, and needn't dope the crystal. The one level that can be compared is (+1/0): r²SCAN+rVV10, HSE06 and DD-RSH-CAM put it 76%, 78% and 78% of the way up their gaps, and differ by 2% of the gap. These results aren't independent: the hybrids start from r²SCAN+rVV10's structures and spins, or from each other's, and try no other charge, and r²SCAN+rVV10 takes HSE06's band edges.", "formation_energy_from_the_elements_in_mid_gap": {"about": "The guest comes from its element at 0 K, and any atom that it replaces returns to its own, so no compound limits their chemical potentials. The Fermi level is in the middle of HSE06's gap, and each method has its own lowest charge there. The elements have r²SCAN's structures and magnetic orders in each method, but for weak moments and moves worth under 0.05 eV, and any change that r²SCAN found in a larger supercell is added in each. Unless it's noted otherwise, the r²SCAN and rev-vdW-DF2 values are VASP's, shifted by our DFT code's difference from it on single points in r²SCAN. The HSE06 value comes from the same code and supercells as its levels, with no dispersion forces. The rev-vdW-DF2 value comes from single points in VASP on r²SCAN's structures and spins, at each charge within 0.5 eV of the lowest in r²SCAN. HSE06's and rev-vdW-DF2's formation energies haven't been checked against measurements.", "r²SCAN+rVV10": {"program": "VASP, shifted towards our DFT code", "charge": 1, "energy_eV": 1.43}, "HSE06": {"program": "our DFT code", "charge": 1, "energy_eV": 1.57, "by_charge_with_fermi_level_at_valence_band_top_eV": {"+1": 0.9, "0": 1.95}}, "rev-vdW-DF2": {"program": "VASP, shifted towards our DFT code", "charge": 1, "energy_eV": 1.58}, "agreement": {"on_the_sign": "they agree", "spread_eV": 0.15, "spread_as_percent_of_the_mean_size": 10}}, "explaining_quantities": {"about": "These are for the first supercell, and the charges that came out stable, except those whose energy is only an estimate. Each functional relaxes from the last one's structure, and stops once it's predicted to gain under 8 meV more (16 in r²SCAN, after its first step), so distances may be a few hundredths of an Å off its own minimum, or still the last one's. One k-point can split bonds that should be equal, by as much as 6% for a soft centre in a narrow gap, and so a splitting of that size doesn't show a real distortion. A guest's move off its site may be false too. Orbitals are Kohn–Sham ones at the supercell's one k-point, which misses the band edges, and count from that functional's own valence-band top with no correction for the cell's charge, so they aren't transition levels. The nearest atoms needn't all be bonded.", "host_band_edges_on_r²SCAN+rVV10's_structure_with_the_mean_potentials_aligned": {"r²SCAN+rVV10": {"valence_band_top_eV": 0.0, "conduction_band_bottom_eV": 1.02}, "HSE06": {"valence_band_top_eV": -0.25, "conduction_band_bottom_eV": 1.08}}, "host_static_permittivity_in_r²SCAN_principal_values": [11.1, 11.1, 11.2], "r²SCAN+rVV10": {"moments_and_shares": "within VASP's atomic spheres", "nearest_atoms_of_the_replaced_atom_Å": {"As": [2.49, 2.5], "Sb": [2.63, 2.63]}, "by_charge": {"+1": {"no_atom_moved_in_this_functional": true, "nearest_atoms_Å": {"As": [2.73, 2.73], "Sb": [2.83, 2.83]}, "guest_off_its_site_Å": 0.05, "largest_move_of_a_host_atom_Å": 0.23, "the_cell's_moment_μB": 0, "highest_filled_orbital": {"eV": -0.36, "percent_on_the_guest": 2}, "lowest_empty_orbital": {"eV": 0.97, "percent_on_the_guest": 26}}, "0": {"no_atom_moved_in_this_functional": true, "nearest_atoms_Å": {"As": [2.79, 2.8], "Sb": [2.88, 2.88]}, "guest_off_its_site_Å": 0.14, "largest_move_of_a_host_atom_Å": 0.38, "the_cell's_moment_μB": 1, "moment_on_the_guest_μB": 0.08, "highest_filled_orbital": {"eV": 0.71, "percent_on_the_guest": 24}, "lowest_empty_orbital": {"eV": 1.05, "percent_on_the_guest": 23}}}}, "HSE06": {"moments_and_shares": "Hirshfeld's and Voronoi's, in our DFT code", "nearest_atoms_of_the_replaced_atom_Å": {"As": [2.5, 2.5], "Sb": [2.62, 2.62]}, "by_charge": {"+1": {"nearest_atoms_Å": {"As": [2.7, 2.7], "Sb": [2.8, 2.8]}, "guest_off_its_site_Å": 0.04, "largest_move_of_a_host_atom_Å": 0.21, "the_cell's_moment_μB": 0, "highest_filled_orbital": {"eV": -0.4, "percent_on_the_guest": 2}, "lowest_empty_orbital": {"eV": 1.41, "percent_on_the_guest": 13}}, "0": {"nearest_atoms_Å": {"As": [2.79, 2.8], "Sb": [2.87, 2.87]}, "guest_off_its_site_Å": 0.14, "largest_move_of_a_host_atom_Å": 0.37, "the_cell's_moment_μB": 1, "moment_on_the_guest_μB": 0.11, "highest_filled_orbital": {"eV": 0.82, "percent_on_the_guest": 14}, "lowest_empty_orbital": {"eV": 1.42, "percent_on_the_guest": 12}}}}, "DD-RSH-CAM": {"moments_and_shares": "Hirshfeld's and Voronoi's, in our DFT code", "nearest_atoms_of_the_replaced_atom_Å": {"As": [2.5, 2.5], "Sb": [2.62, 2.62]}, "by_charge": {"+1": {"nearest_atoms_Å": {"As": [2.71, 2.71], "Sb": [2.81, 2.81]}, "guest_off_its_site_Å": 0.04, "largest_move_of_a_host_atom_Å": 0.21, "the_cell's_moment_μB": 0, "highest_filled_orbital": {"eV": -0.4, "percent_on_the_guest": 2}, "lowest_empty_orbital": {"eV": 1.53, "percent_on_the_guest": 12}}, "0": {"no_atom_moved_in_this_functional": true, "nearest_atoms_Å": {"As": [2.8, 2.8], "Sb": [2.87, 2.87]}, "guest_off_its_site_Å": 0.14, "largest_move_of_a_host_atom_Å": 0.38, "the_cell's_moment_μB": 1, "moment_on_the_guest_μB": 0.11, "highest_filled_orbital": {"eV": 0.83, "percent_on_the_guest": 14}, "lowest_empty_orbital": {"eV": 1.54, "percent_on_the_guest": 12}}, "-1": {"nearest_atoms_Å": {"As": [2.87, 2.89], "Sb": [2.93, 2.94]}, "guest_off_its_site_Å": 0.39, "largest_move_of_a_host_atom_Å": 0.6, "the_cell's_moment_μB": 0, "highest_filled_orbital": {"eV": 0.82, "percent_on_the_guest": 12}, "lowest_empty_orbital": {"eV": 1.98, "percent_on_the_guest": 2}}}}}, "structure": {"host": {"relaxed_in": "r²SCAN+rVV10", "relaxed_by": "our DFT code", "cell": {"a": 4.179, "c": 5.918}, "sites": [["Al", "2g", 0, 0.5, 0.2691], ["Sb", "1a", 0, 0, 0], ["As", "1c", 0.5, 0.5, 0.5]], "starting_structure": "an ordered model of a disordered alloy, made by putting other elements into a structure from the Materials Project or the Crystallography Open Database and relaxing it with the learned potential PET-OMat"}, "defect_in_r²SCAN+rVV10": {"supercell_vectors_Å": [[-4.179, -8.358, -5.918], [4.179, -8.358, 5.918], [-8.358, 4.179, 5.918]], "the_16_nearest_atoms_from_the_guest_by_charge_Å": {"+1": [["As", -2.25, 0.01, 1.53], ["As", 2.25, 0.0, 1.54], ["Sb", 0.0, -2.27, -1.69], ["Sb", 0.0, 2.27, -1.68], ["Al", -2.09, -2.13, 2.81], ["Al", -2.1, 2.14, 2.81], ["Al", 2.11, 2.13, 2.82], ["Al", 2.11, -2.13, 2.82], ["Al", 0.0, -4.21, 0.09], ["Al", -0.01, 4.22, 0.08], ["Al", -4.24, 0.0, 0.03], ["Al", 4.24, 0.01, 0.05], ["Al", 2.14, -2.09, -3.2], ["Al", -2.14, 2.08, -3.2], ["Al", -2.15, -2.08, -3.2], ["Al", 2.15, 2.1, -3.19]], "0": [["As", -2.42, 0.02, 1.39], ["As", 2.41, 0.02, 1.41], ["Sb", -0.01, -2.19, -1.86], ["Sb", -0.01, 2.2, -1.86], ["Al", -2.14, -2.1, 2.63], ["Al", 2.15, -2.09, 2.65], ["Al", -2.16, 2.14, 2.63], ["Al", 2.14, 2.13, 2.65], ["Al", 0.04, -4.14, -0.12], ["Al", -0.03, 4.17, -0.13], ["Al", -4.31, 0.0, -0.16], ["Al", 4.31, 0.04, -0.11], ["Al", 2.11, -2.08, -3.37], ["Al", 2.12, 2.1, -3.36], ["Al", -2.13, 2.1, -3.37], ["Al", -2.14, -2.09, -3.38]]}}}, "notes": {"on all the methods": ["Charges from +1 to −1 were calculated, in a supercell of 48 atoms whose images lie 11.1 Å apart. There, at one mean-value k-point, away from Γ, VASP relaxed 25 defect structures with PBEsol, and then, with r²SCAN+rVV10, the best at each charge that the defect held. A relaxation stops, often at its first step in the second functional, once it is predicted to gain under 4 meV more in the first or 8 meV in the second (16 after its first step), and that gain is counted. One that runs out of steps may have up to 50 meV left. The size correction (after Kumagai and Oba) uses a static permittivity of 11.1 to 11.2 by axis. Of the structures in PBEsol, 12 began from random distortions, at charges of +1, 0 and −1. Where PBEsol left other forms near the best there, the lowest few were relaxed in r²SCAN+rVV10 too. Last, one in PBEsol began from the best structure of a nearby charge. That stage found no clearly lower state that is counted. Since the first supercell's size can decide between close structures, one more of them, at a charge of −1, was relaxed in r²SCAN+rVV10 in a larger one too. No clearly lower state came of that.", "Spin–orbit coupling is left out, and could move a level in the 6p shell of Pb by half an eV or more, though hardly one in its 6s shell.", "Only the nearest neighbours are listed, so longer bonds may be left out.", "Every value leaves out spin–orbit coupling, which in r²SCAN+rVV10 narrows the host's gap by 0.17 eV (17%).", "The host was relaxed with its symmetry kept. On a coarser k-mesh that both codes took, VASP's gap with the supercell's PAW files differs from our DFT code's in HSE06 by +0.025 eV (+1.9%), and in DD-RSH-CAM by +0.101 eV (+7.2%). The conduction-band bottom is set by our DFT code's gap, so depths below it from VASP's cells would change by as much against VASP's own.", "DD-RSH-CAM's share of exact exchange comes from the electronic permittivity in r²SCAN, and wasn't made self-consistent. Fitted to the screening in the random-phase approximation on r²SCAN's bands, its inverse range is 1.17 Å⁻¹.", "The search can still miss a lower structure. In 91 settled defects of a random sample, twelve further random starting structures at each charge that they held lowered the least energy at some Fermi level by over 0.1 eV in 11, in r²SCAN's first supercell. The median of those falls was 0.4 eV (17% of the gap), and the largest 1.9 eV. Counting unstable charges too, 27 of 424 states fell by over 0.1 eV. This record's values include no such further random structures.", "To scale any error here, 0.1 eV is 7.5% of this crystal's gap in HSE06. The tests and other runs of ours that the methods' notes cite mostly used earlier builds of the programs."], "on r²SCAN+rVV10": ["Aligned by the mean electrostatic potential, HSE06's valence-band top lies 0.25 eV below r²SCAN+rVV10's, and its conduction-band bottom 0.06 eV above r²SCAN+rVV10's, whose gap is 1.02 eV with the supercell's settings. Unless it is said below, a deep level stays put while those edges move, so its depth changes by that edge's shift.", "With r²SCAN+rVV10, VASP also relaxed the states that are stable or nearly so in a larger supercell, of 96 atoms whose images lie 14.5 Å apart, and corrected them likewise. That changed their energies by −0.04 eV at +1, 0.00 eV at 0 and +0.08 eV at −1. In that cell they and the perfect crystal were last relaxed with four k-points in place of one, which by itself changed their energies by up to 0.09 eV. The results include those changes, while the structures and the relaxation that follows a capture are the first cell's. Any other charge takes the change of the nearest one that was repeated. Counting from the valence-band top, the first cell alone gave (+1/0) at 0.96 eV; (0/−1) at 1.28 eV.", "No negative state was found to be stable in the gap (though the crossing (0/−1) lies only 0.03 eV inside the conduction band).", "At a charge of +1, it has 2 As at 2.73 Å and 2 Sb at 2.83 Å, where Al had 2 As at 2.50 Å and 2 Sb at 2.63 Å. At a charge of 0, with one unpaired electron and 74% of the atoms' spin on two As, one Pb and one Sb, it has 2 As at 2.80 Å and 2 Sb at 2.88 Å, where Al had 2 As at 2.50 Å and 2 Sb at 2.63 Å.", "These energies put the crystal 37 meV per atom above its competing phases of other formulas, so it is taken as level with them, which narrows the chemical potentials' range or fixes them.", "At a charge of 0 the defect can capture a hole from the valence-band top, which frees 1.01 eV. The atoms then move, by 3.9 amu^½ Å in mass-weighted distance, and give 0.22 eV to phonons, so the emission peaks at 0.79 eV. Of that relaxation, 0.03 eV is the correction for the cell's size, mostly for the ions' polarisation beyond it. The motion and its forces are only those within the cell. By the forces that set off that motion, the phonons' mean energy is 23 meV, and so the Huang–Rhys factor is 9.5. That makes the band 0.17 eV wide at half its height in the cold, and 0.26 eV at 300 K. The two states' parabolas cross 0.72 eV up, which is the classical barrier to capture without light. Any error in HSE06's gap passes into these energies. Stiff modes rule the phonons' mean energy, so the Huang–Rhys factor is a lower bound. In our tests of an earlier version of this method in GaN, emission peaks were 0.15 to 0.9 eV too low, or 4 to 26% of its gap.", "These further numbers aren't settled. At a charge of 0 the search for a trapped electron found one that is bound by 0.52 eV, but only 24% of it lies on its leading atom. The distortion that traps the electron costs 0.24 eV, so that its light would peak at 0.57 eV.", "The chemical potentials rest on energies at 0 K in r²SCAN+rVV10, by our DFT code, of the elements, the host and any competing phases, each relaxed within its symmetry and searched for lower magnetic states in small cells. Those phases were picked from lists of known and predicted crystals by earlier calculations and learned potentials' estimates, so one may have been missed. Unmeasured cells that seem to be only the host with a little of the guest weren't counted.", "The potentials depend on a compound of which our lists have no measured structure. If it isn't really so stable, the defect would usually cost less."], "on HSE06": ["Our DFT code then relaxed the perfect cell and three of the defect's structures in HSE06, on the same lattice but without dispersion forces. The perfect cell's atoms moved by up to 0.01 Å, which gained 0.01 eV, and the defect's structures were given the same moves beforehand. The valence-band top and the gap of 1.34 eV are HSE06's by our DFT code for the crystal's own cell, whose atoms were relaxed likewise, but on a k-mesh and with its symmetry kept. That widened the gap by 0.01 eV.", "At each structure's end our DFT code searched for a lower electronic state, with the net spin free. The atoms were held in that search, so it can miss a state that is lower only once they have moved. For the states that count it found none more than 0.03 eV lower.", "With r²SCAN+rVV10, VASP also relaxed the states that are stable or nearly so in a larger supercell, of 96 atoms whose images lie 14.5 Å apart, and corrected them likewise. That changed their energies by −0.04 eV at +1, 0.00 eV at 0 and +0.08 eV at −1. In that cell they and the perfect crystal were last relaxed with four k-points in place of one, which by itself changed their energies by up to 0.09 eV. HSE06 wasn't run in that cell, and its energies at those charges are given the same changes. Any other charge takes the change of the nearest one that was repeated.", "As the Fermi level rises through the gap, the defect's charge goes from +1 to 0. (+1/0) lies 1.05 eV above the valence-band top and 0.29 eV below the conduction-band bottom. No negative state was found to be stable in the gap (though −1 misses by under 0.01 eV).", "Counting from the valence-band top, the study from r²SCAN+rVV10's energies, in HSE06's gap of 1.33 eV on r²SCAN's structure, has (+1/0) at 1.01 eV.", "At a charge of +1, it has 2 As at 2.70 Å and 2 Sb at 2.80 Å, where Al had 2 As at 2.50 Å and 2 Sb at 2.62 Å. At a charge of 0, with one unpaired electron and 64% of the atoms' spin on two As, one Pb and two Sb, it has 2 As at 2.79 Å and 2 Sb at 2.87 Å, where Al had 2 As at 2.50 Å and 2 Sb at 2.62 Å.", "The defect's own relaxation in HSE06 gained 0.01 eV at +1, 0.00 eV at 0 and 0.01 eV at −1.", "At a charge of 0 the defect can capture a hole from the valence-band top, which frees 1.05 eV. The atoms then move, by 3.8 amu^½ Å in mass-weighted distance, and give 0.25 eV to phonons, so the emission peaks at 0.80 eV. Of that relaxation, 0.03 eV is the correction for the cell's size, mostly for the ions' polarisation beyond it. The motion and its forces are only those within the cell. By the forces that set off that motion, the phonons' mean energy is 25 meV, and so the Huang–Rhys factor is 10. That makes the band 0.18 eV wide at half its height in the cold, and 0.28 eV at 300 K. The two states' parabolas cross 0.64 eV up, which is the classical barrier to capture without light. Any error in HSE06's gap passes into these energies. Stiff modes rule the phonons' mean energy, so the Huang–Rhys factor is a lower bound. This hybrid's light, as it's calculated here, wasn't checked against measurement."], "on DD-RSH-CAM": ["Our DFT code then relaxed the perfect cell and three of the defect's structures in DD-RSH-CAM, on the same lattice but without dispersion forces. The perfect cell's atoms moved by up to 0.01 Å, which gained 0.00 eV, and the defect's structures were given the same moves beforehand. The valence-band top and the gap of 1.42 eV are DD-RSH-CAM's by our DFT code for the crystal's own cell, whose atoms were relaxed likewise, but on a k-mesh and with its symmetry kept. That widened the gap by 0.01 eV. DD-RSH-CAM's share of exact exchange falls from 100% at short range to 11% at long range, which is the inverse of the crystal's electronic permittivity, and is half way between at 0.4 Å.", "At each structure's end our DFT code searched for a lower electronic state, with the net spin free. The atoms were held in that search, so it can miss a state that is lower only once they have moved. For the states that count it found none more than 0.03 eV lower.", "With r²SCAN+rVV10, VASP also relaxed the states that are stable or nearly so in a larger supercell, of 96 atoms whose images lie 14.5 Å apart, and corrected them likewise. That changed their energies by −0.04 eV at +1, 0.00 eV at 0 and +0.08 eV at −1. In that cell they and the perfect crystal were last relaxed with four k-points in place of one, which by itself changed their energies by up to 0.09 eV. DD-RSH-CAM wasn't run in that cell, and its energies at those charges are given the same changes. Any other charge takes the change of the nearest one that was repeated.", "As the Fermi level rises through the gap, the defect's charge goes from +1 to 0, then −1. (+1/0) lies 1.11 eV above the valence-band top and 0.32 eV below the conduction-band bottom. (0/−1) lies 1.39 eV above the valence-band top and 0.03 eV below the conduction-band bottom.", "Counting from the valence-band top, the study from r²SCAN+rVV10's energies, in HSE06's gap of 1.3 eV, has (+1/0) at 1.01 eV. That puts (+1/0) 0.32 eV below HSE06's conduction-band bottom.", "At a charge of +1, it has 2 As at 2.71 Å and 2 Sb at 2.81 Å, where Al had 2 As at 2.50 Å and 2 Sb at 2.62 Å. At a charge of 0, with one unpaired electron and 62% of the atoms' spin on two As, one Pb and two Sb, it has 2 As at 2.80 Å and 2 Sb at 2.87 Å, where Al had 2 As at 2.50 Å and 2 Sb at 2.62 Å. At a charge of −1, it has 2 As at 2.88 Å and 2 Sb at 2.93 Å, where Al had 2 As at 2.50 Å and 2 Sb at 2.62 Å, and lies 0.4 Å off the site.", "The defect's own relaxation in DD-RSH-CAM gained 0.00 eV at +1, 0.00 eV at 0 and 0.01 eV at −1.", "At a charge of 0 the defect can capture a hole from the valence-band top, which frees 1.11 eV. The atoms then move, by 3.9 amu^½ Å in mass-weighted distance, and give 0.24 eV to phonons, so the emission peaks at 0.87 eV. Of that relaxation, 0.03 eV is the correction for the cell's size, mostly for the ions' polarisation beyond it. The motion and its forces are only those within the cell. By the forces that set off that motion, the phonons' mean energy is 23 meV, and so the Huang–Rhys factor is 10. That makes the band 0.17 eV wide at half its height in the cold, and 0.27 eV at 300 K. The two states' parabolas cross 0.79 eV up, which is the classical barrier to capture without light. Any error in DD-RSH-CAM's gap passes into these energies. Stiff modes rule the phonons' mean energy, so the Huang–Rhys factor is a lower bound. This hybrid's light, as it's calculated here, wasn't checked against measurement.", "The level (0/−1) lies so near the conduction-band bottom that the charge −1 may not be stable."]}, "run_times": ["HSE06 single point, with a search for lower states, in our DFT code, 2 runs (48 atoms): 71 to 80 s each on 8 vCPUs (AMD EPYC, Intel Xeon).", "HSE06 relaxation, with a search for lower states, in our DFT code, 4 runs (48 atoms): 55 to 258 s each on 8 vCPUs (AMD EPYC).", "HSE06 band edges of the host in our DFT code (4 atoms): 5 s on 16 vCPUs (AMD EPYC).", "HSE06 relaxation of the host's own cell in our DFT code (4 atoms): 9 s on 8 vCPUs (AMD EPYC).", "HSE06 band edges of the host in our DFT code (4 atoms): 7 s on 8 vCPUs (AMD EPYC).", "DD-RSH-CAM single point, with a search for lower states, in our DFT code, 2 runs (48 atoms): 56 to 116 s each on 8 vCPUs (AMD EPYC).", "DD-RSH-CAM relaxation, with a search for lower states, in our DFT code, 4 runs (48 atoms): 111 to 296 s each on 8 vCPUs (AMD EPYC, Intel Xeon).", "DD-RSH-CAM band edges of the host in our DFT code (4 atoms): 6 s on 16 vCPUs (AMD EPYC).", "DD-RSH-CAM relaxation of the host's own cell in our DFT code (4 atoms): 16 s on 8 vCPUs (Intel Xeon).", "DD-RSH-CAM band edges of the host in our DFT code (4 atoms): 11 s on 8 vCPUs (AMD EPYC).", "HSE06 single point of a reference in our DFT code, 2 runs (1 atoms): 11 to 15 s each on 8 vCPUs (AMD EPYC).", "r²SCAN+rVV10 single point, with a search for lower states, in our DFT code, 3 runs (48 atoms): 30 to 64 s each on 8 vCPUs (AMD EPYC).", "r²SCAN+rVV10 single point of a reference in our DFT code, 2 runs (1 atoms): 3 to 4 s each on 8 vCPUs (AMD EPYC).", "G₀W₀ of the host in our DFT code (4 atoms): 9 s on 16 vCPUs (AMD EPYC).", "G₀W₀ of a doped supercell in our DFT code (48 atoms): 126 s on 16 vCPUs (Intel Xeon)."]}